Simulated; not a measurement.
{"material": "amorphous SiO₂/largely crystalline HfO₂ with an oxide layer of 50% Po and 50% Ti", "family": "dipole layers between amorphous silica and largely crystalline hafnia", "design": {"dopant": "Po", "codopant": "Ti", "share": 50}, "added_cations_1e14_per_cm2": {"Po": 3.63, "Ti": 3.63}, "method": "Learned potentials made this structure. NEP89 quenched the two films, and PET-MAD relaxed them, and then, with every mass set to 25 u, melted the middle of the stack at 5000 K, held it at 3200 K for 4.5 ps, cooled it to 1400 K in 9 ps and then to 100 K, and relaxed it. r²SCAN at 500 eV (PAW, Γ point, dipole correction) then relaxed it for up to 12 steps, towards 0.12 eV/Å. Atoms tagged 0 stayed where the potentials put them, and those tagged 2 moved as one body. The undoped stacks' and crystalline oxides' values were calculated beforehand in the DFT code, with the same PAW files. A threshold shift is the vacuum step of a blank, which is the same stack with a layer of HfO₂, less this stack's.", "check_against_measurements": "This method missed its check: for six elements, differences between mean shifts were 0.32 V off, where 0.25 was allowed and predicting no change gives 0.44. That supports a large change's direction, and not its size. The other quantities are unchecked. No measured shift was compared for Po. Measured with Ti alone, in other stacks: about +0.25 V for 1 nm of its oxide (Maeng et al., Applied Physics Letters 96, 082905, 2010).", "limits": "There is no silicon channel, gate metal or fixed charge, and the layer was put at the interface by hand. The potentials have no explicit long-range electrostatics. PET-MAD's energies favour large dipoles more than r²SCAN's do, so it probably exaggerates differences between layers. The slab's free faces can set its gap. The melt's height is fixed by an assumed volume for each oxide, which the added thickness mostly repeats.", "note": "This is one small glass. Its step scatters from glass to glass by 0.6 to 1.2 V, depending on the layer, so only the mean of many is a prediction. A state's shares are as the DFT code divides it among the atoms, and another division would give other shares.", "zero_of_the_shifts": "The blank only adds HfO₂ to HfO₂, which should shift nothing, yet its vacuum step lies 0.26 ± 0.05 V from that of the stack with no layer, for an unknown cause. So the zero of these shifts is unsure by about that much, and those from the blank were mostly more negative than the measured ones.", "threshold_shift_of_all_cells_V": {"mean": -0.823, "standard_error": 0.069, "cells": 125, "mean_from_the_stack_with_no_layer": -0.55}, "r2SCAN": {"vacuum_step_hafnia_less_silica_eV": -0.694, "slab_gap_eV": 2.852, "highest_filled_state_shares": {"Si": 0.0, "O": 0.93, "Hf": 0.06, "Po": 0.0, "Ti": 0.0}, "lowest_empty_state_shares": {"Si": 0.02, "O": 0.39, "Hf": 0.02, "Po": 0.36, "Ti": 0.22}, "threshold_shift_V": -1.084, "largest_force_left_eV_per_angstrom": 0.082, "dopants": {"Po": {"effective_coordination_number": 4.02, "oxygen_bond_angstrom": 2.1, "share_of_its_oxygens_on_Si": 0.27, "share_of_its_oxygens_on_Hf": 0.53}, "Ti": {"effective_coordination_number": 4.32, "oxygen_bond_angstrom": 1.867, "share_of_its_oxygens_on_Si": 0.19, "share_of_its_oxygens_on_Hf": 0.56}}, "Si_O_Si_bridges": 43, "oxygens_on_one_Si": 10, "O_O_bonds": 0}, "structure_from_the_learned_potentials": {"cell_angstrom": [10.5, 10.5, 29.0], "elements": "Si O O Si O O O O O O O O O O Si O O O O Si O Si O Si O O O Si O O Si O Si Si O O O O O Si O O Si Si Si Si Si O O O O O O Si Si O O O Si Si Si Si O O O O O O Si Si O O O O O Hf O O Hf Hf O O O Hf Hf O Hf O Hf O O Hf O O O O O O O O O O Hf Hf O Hf O Hf Hf Hf O O Hf O O O O O O O O Hf O O O O O O Hf O O Hf O Hf Hf O Hf O Hf Hf Hf O O O O O Po O O Ti O O O O Po O O O Po O Ti Po O O O O Ti Ti", "tags": "011000001100101101111111010100100110011011101011111001101100001100000110122221121212221222111222221221211121111121112211121121211222111122212122111111111111111111111111", "positions_angstrom": [[5.218, 5.362, 7.852], [1.127, 6.111, 11.555], [8.407, 3.799, 9.218], [4.324, 3.213, 5.963], [1.137, 1.319, 5.778], [6.629, 0.207, 5.981], [0.399, 10.289, 7.933], [4.559, 6.758, 7.293], [0.522, 4.316, 9.445], [2.979, 0.874, 12.47], [2.836, 3.386, 5.321], [2.194, 7.564, 6.509], [0.885, 8.125, 9.736], [7.838, 1.337, 8.098], [1.102, 2.834, 9.077], [9.48, 6.236, 9.928], [4.456, 1.588, 6.092], [9.142, 9.372, 9.766], [5.662, 6.73, 11.663], [9.493, 1.299, 12.101], [5.133, 5.375, 9.494], [4.525, 9.709, 9.212], [3.985, 0.18, 10.342], [5.708, 2.857, 12.832], [0.028, 6.51, 5.36], [8.536, 1.824, 10.851], [10.154, 7.907, 7.514], [0.156, 7.081, 10.755], [5.563, 3.87, 5.087], [4.366, 4.037, 7.385], [1.881, 1.824, 11.708], [4.326, 9.26, 6.14], [7.028, 4.199, 5.788], [9.569, 4.921, 8.976], [9.861, 7.964, 11.858], [3.38, 8.829, 8.505], [7.637, 2.713, 5.997], [5.581, 8.654, 9.833], [5.596, 1.347, 12.166], [1.472, 2.885, 6.057], [3.609, 5.31, 11.962], [7.364, 8.572, 11.689], [5.836, 8.295, 11.384], [0.607, 7.782, 6.19], [2.611, 10.159, 16.368], [0.201, 0.11, 6.311], [8.831, 9.108, 11.379], [5.794, 3.978, 11.634], [8.92, 10.336, 12.413], [6.322, 1.408, 18.365], [4.876, 9.276, 12.308], [1.792, 2.91, 7.649], [9.182, 0.542, 6.0], [5.031, 5.317, 11.143], [8.676, 2.176, 9.261], [9.522, 5.233, 7.41], [7.003, 3.0, 13.77], [2.169, 2.31, 10.162], [10.381, 8.952, 8.746], [7.81, 1.194, 6.496], [5.103, 0.162, 6.533], [3.623, 8.076, 7.079], [10.24, 1.978, 8.907], [0.495, 1.001, 11.542], [5.194, 0.178, 8.141], [0.514, 9.245, 5.476], [6.644, 5.122, 7.084], [0.252, 3.848, 5.584], [9.777, 5.136, 5.823], [4.39, 0.309, 11.898], [1.459, 7.461, 18.782], [8.309, 4.967, 5.101], [5.958, 7.291, 16.857], [5.42, 8.463, 22.089], [5.422, 5.744, 21.904], [1.924, 6.998, 23.486], [1.923, 5.745, 21.904], [0.696, 2.219, 19.964], [8.653, 5.869, 19.806], [5.418, 1.743, 23.478], [8.895, 5.076, 13.723], [3.669, 0.45, 23.842], [3.508, 9.719, 20.264], [7.17, 9.581, 22.374], [0.171, 4.336, 22.392], [1.918, 3.218, 22.096], [7.168, 8.518, 18.195], [7.167, 2.89, 23.912], [8.917, 1.743, 23.48], [8.92, 3.221, 22.099], [2.336, 10.307, 18.016], [0.097, 1.647, 15.486], [0.134, 4.952, 20.165], [7.17, 8.145, 23.908], [1.914, 0.495, 21.891], [8.924, 5.749, 21.91], [8.917, 0.496, 21.891], [1.922, 8.465, 22.088], [9.221, 7.625, 18.911], [0.168, 2.89, 23.913], [5.419, 0.492, 21.89], [3.779, 1.712, 19.713], [3.67, 4.333, 22.384], [2.041, 0.788, 19.809], [3.639, 7.111, 20.214], [5.198, 5.8, 19.778], [3.672, 8.147, 23.907], [2.099, 5.675, 19.645], [7.109, 3.267, 18.318], [10.376, 3.313, 18.562], [4.916, 6.536, 14.546], [3.644, 4.508, 20.26], [5.421, 6.997, 23.487], [4.587, 3.452, 16.39], [9.687, 2.273, 13.391], [7.623, 2.671, 16.462], [7.167, 0.448, 23.847], [3.674, 5.702, 23.859], [4.365, 2.985, 13.715], [7.092, 4.533, 20.299], [7.257, 9.915, 20.21], [3.671, 9.581, 22.37], [8.774, 4.641, 18.252], [8.905, 0.549, 15.377], [7.171, 5.702, 23.864], [1.103, 5.256, 13.995], [8.921, 8.468, 22.096], [0.229, 9.998, 20.204], [9.031, 0.447, 19.778], [5.421, 3.217, 22.093], [0.178, 5.702, 23.868], [1.917, 1.743, 23.479], [8.632, 2.341, 19.386], [5.253, 0.4, 19.735], [4.812, 5.464, 16.451], [6.67, 9.668, 16.139], [0.172, 9.583, 22.372], [0.166, 0.448, 23.848], [8.923, 7.0, 23.493], [3.382, 8.36, 18.564], [7.17, 4.335, 22.39], [1.271, 0.007, 15.525], [3.668, 2.891, 23.908], [0.175, 8.146, 23.906], [3.772, 0.68, 15.85], [1.456, 4.514, 17.891], [3.004, 6.397, 13.647], [1.697, 3.134, 12.609], [8.433, 7.733, 16.589], [1.09, 4.745, 15.989], [2.935, 5.387, 15.481], [5.26, 9.24, 18.523], [5.812, 4.764, 18.143], [6.876, 7.042, 19.578], [10.492, 8.088, 17.335], [6.964, 5.337, 15.555], [1.869, 2.858, 15.514], [10.007, 3.756, 15.768], [0.029, 4.439, 12.49], [8.5, 10.153, 17.963], [8.062, 3.996, 14.903], [6.965, 7.51, 15.134], [3.808, 6.28, 18.031], [0.334, 6.403, 16.33], [3.0, 8.584, 16.463], [10.493, 1.68, 17.438], [7.626, 0.632, 16.561], [3.646, 2.448, 15.317]]}, "structure_after_r2SCAN": {"cell_angstrom": [10.5, 10.5, 29.0], "elements": "Si O O Si O O O O O O O O O O Si O O O O Si O Si O Si O O O Si O O Si O Si Si O O O O O Si O O Si Si Si Si Si O O O O O O Si Si O O O Si Si Si Si O O O O O O Si Si O O O O O Hf O O Hf Hf O O O Hf Hf O Hf O Hf O O Hf O O O O O O O O O O Hf Hf O Hf O Hf Hf Hf O O Hf O O O O O O O O Hf O O O O O O Hf O O Hf O Hf Hf O Hf O Hf Hf Hf O O O O O Po O O Ti O O O O Po O O O Po O Ti Po O O O O Ti Ti", "tags": "011000001100101101111111010100100110011011101011111001101100001100000110122221121212221222111222221221211121111121112211121121211222111122212122111111111111111111111111", "positions_angstrom": [[5.218, 5.362, 7.852], [1.084, 6.076, 11.529], [8.402, 3.803, 9.218], [4.324, 3.213, 5.963], [1.137, 1.319, 5.778], [6.629, 0.207, 5.981], [0.399, 10.289, 7.933], [4.559, 6.758, 7.293], [0.515, 4.291, 9.451], [2.919, 0.78, 12.453], [2.836, 3.386, 5.321], [2.194, 7.564, 6.509], [0.885, 8.13, 9.737], [7.838, 1.337, 8.098], [1.09, 2.809, 9.066], [9.471, 6.233, 9.91], [4.456, 1.588, 6.092], [9.115, 9.337, 9.746], [5.61, 6.684, 11.635], [9.443, 1.24, 12.054], [5.114, 5.367, 9.477], [4.532, 9.697, 9.201], [3.955, 0.134, 10.335], [5.639, 2.811, 12.77], [0.028, 6.51, 5.36], [8.515, 1.806, 10.816], [10.154, 7.907, 7.514], [0.146, 7.074, 10.741], [5.563, 3.87, 5.087], [4.366, 4.037, 7.385], [1.824, 1.732, 11.681], [4.326, 9.26, 6.14], [7.028, 4.199, 5.788], [9.57, 4.914, 8.972], [9.866, 7.963, 11.85], [3.38, 8.829, 8.505], [7.637, 2.713, 5.997], [5.594, 8.644, 9.813], [5.541, 1.29, 12.135], [1.472, 2.885, 6.057], [3.542, 5.276, 11.902], [7.355, 8.452, 11.673], [5.817, 8.24, 11.356], [0.607, 7.782, 6.19], [2.507, 10.055, 16.157], [0.201, 0.11, 6.311], [8.796, 9.057, 11.356], [5.734, 3.924, 11.569], [8.816, 10.303, 12.367], [6.123, 1.337, 18.205], [4.855, 9.214, 12.291], [1.792, 2.91, 7.649], [9.182, 0.542, 6.0], [4.976, 5.277, 11.116], [8.664, 2.181, 9.241], [9.522, 5.233, 7.41], [6.953, 2.921, 13.671], [2.132, 2.221, 10.14], [10.381, 8.952, 8.746], [7.81, 1.194, 6.496], [5.103, 0.162, 6.533], [3.623, 8.076, 7.079], [10.221, 1.975, 8.876], [0.443, 0.893, 11.511], [5.194, 0.178, 8.141], [0.514, 9.245, 5.476], [6.644, 5.122, 7.084], [0.252, 3.848, 5.584], [9.777, 5.136, 5.823], [4.345, 0.242, 11.891], [1.332, 7.363, 18.595], [8.309, 4.967, 5.101], [5.857, 7.249, 16.702], [5.226, 8.326, 21.889], [5.227, 5.607, 21.705], [1.73, 6.862, 23.286], [1.728, 5.608, 21.705], [0.386, 1.997, 19.841], [8.469, 5.738, 19.624], [5.224, 1.606, 23.278], [8.822, 4.994, 13.564], [3.474, 0.313, 23.643], [3.318, 9.595, 20.048], [6.975, 9.444, 22.175], [-0.024, 4.199, 22.192], [1.724, 3.081, 21.896], [7.02, 8.423, 18.1], [6.973, 2.754, 23.712], [8.723, 1.606, 23.281], [8.726, 3.085, 21.9], [2.145, 10.132, 17.794], [0.03, 1.58, 15.353], [-0.05, 4.802, 19.987], [6.975, 8.008, 23.709], [1.72, 0.358, 21.692], [8.73, 5.612, 21.711], [8.723, 0.359, 21.692], [1.728, 8.328, 21.888], [9.08, 7.505, 18.77], [-0.026, 2.753, 23.714], [5.224, 0.355, 21.691], [3.53, 1.577, 19.471], [3.476, 4.196, 22.185], [1.814, 0.625, 19.602], [3.479, 7.006, 20.02], [5.031, 5.691, 19.599], [3.478, 8.01, 23.707], [1.926, 5.583, 19.501], [6.928, 3.166, 18.108], [10.206, 3.209, 18.43], [4.835, 6.498, 14.386], [3.471, 4.403, 20.046], [5.227, 6.86, 23.288], [4.522, 3.368, 16.299], [9.64, 2.22, 13.326], [7.532, 2.545, 16.283], [6.973, 0.312, 23.648], [3.479, 5.565, 23.66], [4.293, 2.974, 13.635], [6.91, 4.395, 20.094], [7.088, 9.796, 20.002], [3.477, 9.445, 22.171], [8.622, 4.541, 18.057], [8.863, 0.422, 15.24], [6.977, 5.565, 23.665], [1.017, 5.198, 13.914], [8.727, 8.331, 21.897], [0.03, 9.819, 19.967], [8.878, 0.377, 19.609], [5.226, 3.08, 21.893], [-0.016, 5.566, 23.668], [1.723, 1.606, 23.279], [8.444, 2.251, 19.149], [5.045, 0.318, 19.544], [4.756, 5.403, 16.274], [6.546, 9.601, 15.796], [-0.022, 9.446, 22.173], [-0.029, 0.312, 23.648], [8.729, 6.863, 23.293], [3.257, 8.241, 18.343], [6.976, 4.199, 22.19], [1.192, -0.06, 15.288], [3.474, 2.754, 23.709], [-0.019, 8.009, 23.707], [3.67, 0.619, 15.729], [1.311, 4.415, 17.77], [2.929, 6.352, 13.581], [1.608, 3.051, 12.55], [8.328, 7.707, 16.431], [0.98, 4.695, 15.89], [2.861, 5.302, 15.358], [5.117, 9.173, 18.314], [5.745, 4.755, 17.948], [6.722, 6.943, 19.438], [10.347, 8.018, 17.241], [6.887, 5.266, 15.401], [1.772, 2.817, 15.416], [9.903, 3.696, 15.668], [-0.024, 4.392, 12.421], [8.322, 10.077, 17.785], [7.988, 3.956, 14.802], [6.866, 7.545, 15.01], [3.729, 6.217, 17.832], [0.247, 6.366, 16.203], [2.907, 8.48, 16.2], [10.443, 1.575, 17.294], [7.518, 0.54, 16.331], [3.547, 2.399, 15.227]]}, "run_times": ["melt and quench of 2 cells with the learned potential PET-MAD, 64 runs (168 atoms): 2,137 to 4,847 s each on 4 vCPUs (AMD EPYC, Intel Xeon).", "r²SCAN relaxation, 127 runs (168 atoms): 443 to 2,405 s each on 16 vCPUs (AMD EPYC, Intel Xeon).", "HSE06 single point, 4 runs (168 atoms): 873 to 1,854 s each on 16 vCPUs (AMD EPYC, Intel Xeon)."]}